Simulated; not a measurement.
{"formula": "SrPd2As", "space_group": "Pnma", "property": "relaxed structure and formation energy", "method": {"name": "r²SCAN", "program": "dft", "known_error": "On compounds other than oxides and halides in our tests, it missed measured formation enthalpies by 0.06 eV per atom and volumes by 1.6% on average. Its competing phases and elements may have used any of our builds. Put on one zero, their energies agreed within 0.13 meV per atom in nine of ten, but about one magnetic run in fifty ended in another state."}, "notes": ["A learned potential took the relaxation's first steps, and DFT finished it. No distortion of lower symmetry was looked for, except any that an order of spins or orbitals brings, so the crystal may be unstable against one.", "The hull is built from a list of measured and predicted phases of these elements, in the same method. Most of those were relaxed by a learned potential and then loosely by DFT, which in a few left the potential's cell as it was.", "In our tests the cohesive energies of 22 transition metals missed by 0.4 eV per atom on average, and a compound carries its elements' errors in proportion.", "The states at the Fermi level are averaged over about 0.1 eV.", "The formation energy is relative to fcc Sr (ferromagnetic in r²SCAN, unlike the real metal; the moments lower that metal by about 8 meV per Sr atom), fcc Pd (ferromagnetic in r²SCAN, unlike the real metal; the moments lower that metal by about 10 meV per Pd atom) and black As (not its usual form).", "Our list of phases has no other structure of this formula, so none was compared."], "structure": {"cell": {"a": 7.777, "b": 7.014, "c": 5.867}, "sites": [["Sr", "4c", 0.0239, 0.25, 0.139], ["Pd", "8d", 0.1686, 0.0524, 0.5884], ["As", "4c", 0.3674, 0.25, 0.853]], "relaxed_in": "r²SCAN", "before_relaxation": {"source": "a calculated one from the Alexandria database", "space_group": "Pnma", "cell": {"a": 7.831, "b": 7.091, "c": 5.899}, "sites": [["Sr", "4c", 0.0245, 0.25, 0.1371], ["Pd", "8d", 0.1693, 0.0525, 0.5894], ["As", "4c", 0.3691, 0.25, 0.8545]]}}, "values": {"formation_energy_eV_per_atom": -0.819, "energy_above_hull_meV_per_atom": 62, "cohesive_energy_eV_per_atom": 4.04, "band_gap_eV": 0.0, "states_at_fermi_level_per_eV_per_atom": 0.45, "unenhanced_sommerfeld_coefficient_mJ_per_K2_per_mol_of_atoms": 1.06, "density_g_per_cm3": 7.79, "volume_Å3_per_atom": 20.0, "magnetic_order": "none", "dimensions_of_bonding": 3, "is_polar": false, "nearest_neighbours_Å": {"Pd–As": 2.55, "Sr–Pd": 3.05}, "neighbours": {"Sr": "10 Pd at 3.05 to 3.69 Å, 3 As (1 at 3.13, 1 at 3.15 and 1 at 3.22 Å) and 2 Sr at 3.89 Å [2 more As at 3.82 Å]", "Pd": "3 As (1 at 2.55, 1 at 2.59 and 1 at 2.74 Å), 4 Pd (1 at 2.77, 1 at 2.91 and 2 at 3.28 Å) and 4 Sr at 3.05 to 3.37 Å", "As": "6 Pd (2 at 2.55, 2 at 2.59 and 2 at 2.74 Å) and 3 Sr (1 at 3.13, 1 at 3.15 and 1 at 3.22 Å)"}, "lowest_mixture_of_other_formulas": [{"formula": "SrPd3As", "space_group": "I4_1md", "share_of_atoms": 0.625, "formation_energy_eV_per_atom": -0.761, "structure_is_by_analogy": true}, {"formula": "SrPdAs", "space_group": "I4_1md", "share_of_atoms": 0.375, "formation_energy_eV_per_atom": -1.082, "structure_is_from": "OQMD"}], "energy_above_that_mixture_meV_per_atom": 62}, "notes_on_the_results": {"notes": ["Through its 3 As, Sr shares edges with 2 Pd, and corners with 6 Sr (Sr–As–Sr 80 to 145°) and 14 Pd. Through its 3 As, Pd shares edges with 1 Sr and 2 Pd, and corners with 7 Sr and 11 Pd (Pd–As–Pd 79 to 149°).", "The relaxed crystal is itself among the listed phases, one from Alexandria.", "No lower state came from starting with parallel spins."]}, "run_times": {"relaxation_and_ground_state": ["The learned potential PET-MAD, first guess at the structure, which DFT may not use (16 atoms): 11 s on 4 vCPUs (Intel Xeon).", "r²SCAN single point, 2 runs (16 atoms): 15 s (120 k-points, light settings) and 28 s (36 k-points, spin-polarised) on 4 vCPUs (Intel Xeon).", "r²SCAN single point, 3 runs (16 atoms): from 18 s (120 k-points, spin-polarised, light settings) to 26 s (300 k-points) on 16 vCPUs (Intel Xeon), summing to 64 s.", "r²SCAN relaxation (16 atoms, 120 k-points, 6 steps): 21 s on 16 vCPUs (Intel Xeon).", "r²SCAN single point with band energies (16 atoms, 160 k-points, bands at 148 k-points): 53 s on 16 vCPUs (Intel Xeon).", "Together these used 40 vCPU-minutes."]}}